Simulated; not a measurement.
{"formula": "CoRh4Ga3", "space_group": "Pmmm", "property": "surface energy and work function", "of": {"face": "(0 0 1)", "terminations": ["Rh, with Ga at 0.12 Å beneath it as cut", "RhGa, with Rh at 2.07 Å beneath it as cut"]}, "method": {"name": "r²SCAN on a slab", "program": "dft", "known_error": "In our r²SCAN tests on four faces of Fe and Ni, work functions were 0.25 to 1.0 eV too low, and Fe's mean surface energy matched measurement; other magnets' are untested."}, "notes": ["The slab was started in the crystal's magnetic order, and no other was tried at the face.", "The surface stress is rough: in our test on one face of a metal, it went from 0.8 to 1.9 N/m with the mesh and the thickness.", "The moments are sizes, for each element's outermost atoms, however deep those lie. Each is within a sphere whose radius is about 0.4 of its atom's shortest bond, so a change in that bond at the face changes the value by that alone.", "The cut breaks 31.7 Rh–Ga (2.55 to 2.65 Å), 15.9 Ga–Ga (3.04 Å) and 15.9 Rh–Rh (2.95 Å) bonds per nm², for the two new faces together.", "The slab's two sides differ, so its energy and stress are their means, and any pair of numbers is in the order of the terminations.", "The slab is bare and stoichiometric. A learned potential (PET-OMat) chose its cut and starting positions, from which r²SCAN relaxed it, with its middle held. A reconstruction may have been missed, and no other thickness was tried.", "The remaining notes are on the crystal's structure and ground state.", "r²SCAN puts the magnetic metals Cr, Fe and Co too low in energy beside many of their compounds, so one that has been made can seem unstable, most of all where that element is among its competing phases.", "r²SCAN can give a metal moments that are too large, or that the real one lacks, and can choose the wrong order."], "values": {"mean_surface_energy_J_per_m2": 1.66, "work_function_eV": [4.77, 4.82], "mean_tensile_surface_stress_averaged_over_directions_N_per_m": 3.5, "outer_atoms_move_out_from_slab_middle_A": [{"Rh": -0.14}, {"Rh": -0.12, "Ga": 0.11}], "moment_within_spheres_of_topmost_atoms_μB": [{"Co": 2.2}, {"Co": 2.21}], "their_moment_within_spheres_in_the_crystal_μB": [{"Co": 2.17}, {"Co": 2.17}]}, "structure": {"cell": {"a": 2.995, "b": 4.213, "c": 8.462}, "sites": [["Co", "1a", 0, 0, 0], ["Rh", "1f", 0.5, 0.5, 0], ["Rh", "1h", 0.5, 0.5, 0.5], ["Rh", "2s", 0.5, 0, 0.2557], ["Ga", "1c", 0, 0, 0.5], ["Ga", "2r", 0, 0.5, 0.2417]], "relaxed_in": "r²SCAN", "starting_structure": "a calculated one from the Alexandria database", "slab": {"atoms": 32, "thickness_A": 16.9, "surface_cell": {"a": 3.0, "b": 8.43, "gamma": 90.0}}}, "ground_state": {"method": "r²SCAN", "program": "dft", "energy_above_hull_meV_per_atom": 16, "magnetic_order": "antiferromagnetic"}, "run_times": {"this_property": ["The learned potential PET-OMat, first guess at the structure, which DFT may not use (16 atoms): 9 s on 4 vCPUs (AMD EPYC).", "The learned potential PET-OMat, screening and relaxations of candidate slabs, 3 runs (at most 96 atoms): from 26 s (1 face) to 2.0 min (12 faces) on 16 vCPUs, summing to 2.9 min.", "r²SCAN relaxation in a fixed cell, 4 runs (spin-polarised, cell with vacuum): from 3.2 min (32 atoms, 65 k-points, 4 steps) to 17 min (48 atoms, 26 k-points, 5 steps) on 16 vCPUs, summing to 29 min.", "r²SCAN single point, 7 runs (spin-polarised): from 45 s (16 atoms, 1,064 k-points) to 5.3 min (48 atoms, 57 k-points, cell with vacuum) on 16 vCPUs (AMD EPYC), summing to 17 min.", "Together these used 13 vCPU-hours.", "These runs were for 4 cuts of its faces together."]}}